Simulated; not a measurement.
{"property": "capture of carriers at a defect's level", "host": "wurtzite AlN", "formula": "AlN", "space_group": "P6_3mc", "defect": "S on a site of N next to a vacancy of Al", "symbol": "S_N–v_Al", "level": "(-1/-2)", "series": ["Capture at the levels of S_N–v_Al in wurtzite AlN", "Capture at the (-1/-2) level of S_N in wurtzite AlN, alone and with a neighbouring defect", "Capture at the (-1/-2) level of v_Al in wurtzite AlN, alone and with a neighbouring defect"], "method": "Every value is calculated by DFT, and not measured, in our plane-wave PAW DFT code. Each is under its method's name: the screened hybrid HSE06; DD-r²SCAN, which is r²SCAN with a share of 1/ε∞ = 0.236 of unscreened exact exchange; the middle-range hybrid HISS; or plain r²SCAN, whose gap is too narrow. The cell has 160 sites, on r²SCAN's lattice, with one mean-value k-point and smooth cutoffs centred on 480 eV (HSE06 and HISS) and 510 eV (DD-r²SCAN and r²SCAN). Each charge's start came from a search of many sites, shapes and spins in r²SCAN and HSE06, on an earlier build. HSE06 relaxed those starts. To find two states that a downhill path joins, one charge's structure is then given the other charge and relaxed. Each method relaxed both states at those spins, and followed each along the line through the minima, with closed shells kept unpolarised. Lower electronic states were searched for at both minima's structures, and not at the other points. The points take a looser SCF tolerance than the default, which moved a test's energy by under 0.2 meV. Where the carrier leaves its orbital on the defect, the difference of the two curves is extended as a straight line. Levels have Kumagai and Oba's correction (Phys. Rev. B 89, 195205), and count from that method's own band edges. The ions beyond the cell are added, as a second vibration that a point charge displaces, to the relaxation energies, Huang–Rhys factors, light, barriers and cross-sections. Cross-sections follow Alkauskas, Yan and Van de Walle (Phys. Rev. B 90, 075202), on each method's anharmonic curves. All take HSE06's electron–phonon coupling with the bands within 26 meV of the edge, uncorrected for the cell's charge, and a point charge's Sommerfeld factor at HSE06's harmonic mean mass. That analysis is by our own code. There is no spin–orbit coupling, dispersion term, vibrational entropy or narrowing of the gap by vibrations.", "lab_check": {"result": "This kind missed most of the marks that were set before it was compared with measurements. Only its levels passed. The figures are HSE06's, mostly for Si, Ge and GaN, and no gate oxide or silicon nitride was checked.", "levels": "Passed in HSE06 and DD-r²SCAN, and missed in the other two. 55 of 57 were found, and missed by 0.13 eV on average (10% of the gap), and by up to 0.67. DD-r²SCAN's missed by 0.13, HISS's by 0.18 and r²SCAN's by 0.28. Differences within a host missed by 0.14 eV, which is 90% of their mean size, though those over 0.2 eV had the right sign in 93% of pairs. The only three in oxides (Ga₂O₃ and ZnO) were all about 0.4 eV too shallow (34 to 71% of their depth). HSE06's gaps of GaN and AlN are 8% too narrow, and the other hybrids' 5 to 16% too wide. Oxides' gaps may be further off.", "relaxation_energies": "Missed. 20 were too large by 0.17 eV on average (53% of the measured mean), as an offset and not a factor, and the other hybrids' were larger still. In GaN about 0.07 eV of that comes from how the measured ones are defined. Changes within a host were good to 28%, and those over 0.1 eV had the right sign in 96% of pairs. Ten phonon energies were 37% too low, largely as they leave out the ions beyond the cell.", "light": "Missed. All 16 energies were too low, by 0.45 eV on average (17%; DD-r²SCAN's missed by 12% and HISS's by 11%) and by up to 1.3 in ZnO, though changes over 0.2 eV within a host all had the right sign. Ten widths in GaN were within 11% on average, but their order was unreliable.", "cross_sections": "Missed badly. 30 of 44 got a value. The 16 that release under three times their relaxation energy were off by a median factor of 10, and by up to 10⁵. The other 14 were off by a median factor of about 6,000, and by up to 10¹⁰ or more, nearly all too low, as were all 7 at attractive centres.", "barriers": "Missed. The cross-sections' own had a value for only 11, which missed by 0.02 eV on average, or as much as their size. Of the 16 classical barriers on the curves, 8 were under 0.1 eV, and the rest were 0.12 to 2.3 eV. So a high barrier or a small cross-section here doesn't show that the real capture is slow."}, "known_error": "A random sample, of 69 levels of 25 defects, was repeated in HSE06 in a cell about twice as large, at one k-point. In gaps over 2 eV the levels moved by 0.3% of the gap on average, the relaxation energies by 1.5% of their mean and the barriers by 5% of theirs. In narrower gaps those were 1.3%, 7% and 27%, the last mostly in a few cases. Cross-sections typically moved under twofold, but at worst by over 10⁵ (in Ge). By the later, fuller set of those repeats, about one in nine distances between the minima, and one in seven Huang–Rhys factors, moved by 10% or more. Searching 26 crossings in all coordinates changed their barriers by about 20% of their mean, and lowered 5 by over 0.1 eV. In a small cell, VASP's HSE06 repeated 172 sums of the two relaxation energies to 0.3% of their mean in the wider gaps, and to 0.5% in the narrower. In one more it ended in another electronic state, and was 55% higher. A barrier that rests on an extended curve is rough. Searching 61 defects again, with three times the random moves, found a lower state at 7 of their 183 stable charges (4%).", "definitions": "Q is the mass-weighted distance along the straight line from the higher charge's minimum (x = 0) to the lower's (x = 1). A charge's relaxation energy is its energy at the other's structure above its own minimum. Its phonon energy is from the cell's curvature along Q about that minimum, and its Huang–Rhys factor counts the phonons in its relaxation. A barrier on the curves is the least classical energy at which the two states meet, with the carrier at its band's edge. Tunnelling or a crossing off the line can make a real activation energy far lower, and a repulsive centre's field adds to it. Marcus's is (released − λ)²/4λ, for the mean relaxation energy λ, where the two are within twofold. A capture is inverted if it releases more than the final charge's relaxation energy. Light's energies are vertical ones, between the level and that band's edge. They're given where they lie in the gap and both charges keep the carrier on the defect, and don't show that it glows. A width is at half height, for a Gaussian. It takes one vibration along the line for all those in the cell, and so is narrower than they would give wherever soft and stiff ones both take part. A cross-section is for direct capture by many phonons alone, into one final structure, and is the coefficient over √(3kT/m), with the density-of-states mass. It leaves out capture through excited or hydrogen-like states, other vibrations, Auger capture and light, so a real one can be far larger. The carrier is taken to be in its band, though many oxides trap holes by themselves. A host's atom between the sites, with an empty site beside it, has sometimes just swung aside by about 1 Å, with its bonds whole. A small v is a vacancy.", "notes_with_values_in_HSE06_unless_they_name_another_method": ["Some of these results are doubtful; see the notes after them."], "band_gap_eV": {"HSE06": 5.59, "DD-r²SCAN": 6.65, "HISS": 6.62, "r²SCAN": 4.91}, "level_above_valence_band_eV": {"HSE06": 2.47, "DD-r²SCAN": 3.05, "HISS": 3.0, "r²SCAN": 1.96}, "distance_between_the_minima_u½Å": {"HSE06": 1.24, "DD-r²SCAN": 1.24, "HISS": 1.25, "r²SCAN": 1.18}, "longest_move_of_an_atom_Å": {"HSE06": 0.12, "DD-r²SCAN": 0.12, "HISS": 0.13, "r²SCAN": 0.11}, "part_of_each_relaxation_energy_from_ions_beyond_the_cell_eV": 0.2, "states": [{"charge": -1, "net_spin_μB": 1, "structure_in_HSE06": "One S lies 0.40 Å from a 4-fold site of N, with 3 Al at 2.21 to 2.24 Å. A 4-fold site of Al is empty, 1.49 Å from the S.", "relaxation_energy_eV": {"HSE06": 0.74, "DD-r²SCAN": 0.83, "HISS": 0.88, "r²SCAN": 0.55}, "phonon_energy_meV": {"HSE06": 55, "DD-r²SCAN": 57, "HISS": 59, "r²SCAN": 52}, "Huang_Rhys_factor": {"HSE06": 11.0, "DD-r²SCAN": 13.0, "HISS": 13.0, "r²SCAN": 8.4}}, {"charge": -2, "net_spin_μB": 0, "structure_in_HSE06": "One S lies 0.38 Å from a 4-fold site of N, with 3 Al at 2.20 to 2.24 Å.", "relaxation_energy_eV": {"HSE06": 0.81, "DD-r²SCAN": 0.86, "HISS": 0.9, "r²SCAN": 0.75}, "phonon_energy_meV": {"HSE06": 60, "DD-r²SCAN": 62, "HISS": 63, "r²SCAN": 59}, "Huang_Rhys_factor": {"HSE06": 12.0, "DD-r²SCAN": 12.0, "HISS": 13.0, "r²SCAN": 11.0}}], "electron_capture": {"reaction": "S_N–v_Al(-1) + e⁻ → S_N–v_Al(-2)", "centre": "repulsive", "energy_released_eV": {"HSE06": 3.12, "DD-r²SCAN": 3.59, "HISS": 3.62, "r²SCAN": 2.94}, "Marcus's_barrier_eV": {"HSE06": 1.78, "DD-r²SCAN": 2.21, "HISS": 2.1, "r²SCAN": 2.03}, "emitted_light_eV": {"HSE06": 2.31, "DD-r²SCAN": 2.73, "HISS": 2.72, "r²SCAN": 2.19}, "its_width_at_0_K_eV": {"HSE06": 0.57, "DD-r²SCAN": 0.58, "HISS": 0.6, "r²SCAN": 0.55}, "absorbed_light_that_frees_the_carrier_eV": {"HSE06": 3.86, "DD-r²SCAN": 4.43, "HISS": 4.49, "r²SCAN": 3.49}, "doubts_on_the_cross_section": "In HSE06 the capture releases over three times its relaxation energy, where one vibration gives far too little, and other routes usually take over.", "direct_multiphonon_cross_section_at_300_K_cm²": {"HSE06": "under 1e-24", "DD-r²SCAN": "under 1e-24", "HISS": "under 1e-24", "r²SCAN": "under 1e-24"}, "in_HSE06": {"coupling_eV_per_u½Å": 0.0069, "coupling_taken_at": "S_N–v_Al(-1)", "Sommerfeld_factor_at_300_K": 0.0077}}, "hole_capture": {"reaction": "S_N–v_Al(-2) + h⁺ → S_N–v_Al(-1)", "centre": "attractive", "energy_released_eV": {"HSE06": 2.47, "DD-r²SCAN": 3.05, "HISS": 3.0, "r²SCAN": 1.96}, "barrier_rests_on_an_extended_curve_in": "HSE06, DD-r²SCAN, HISS and r²SCAN", "barrier_on_the_curves_eV": {"HSE06": "1.0 to 1.9, by where the extension begins"}, "Marcus's_barrier_eV": {"HSE06": 0.93, "DD-r²SCAN": 1.43, "HISS": 1.26, "r²SCAN": 0.66}, "emitted_light_eV": {"HSE06": 1.74, "DD-r²SCAN": 2.22, "HISS": 2.12, "r²SCAN": 1.42}, "its_width_at_0_K_eV": {"DD-r²SCAN": 0.57, "HISS": 0.59, "r²SCAN": 0.41}, "absorbed_light_that_frees_the_carrier_eV": {"HSE06": 3.29, "DD-r²SCAN": 3.92, "HISS": 3.9, "r²SCAN": 2.71}, "doubts_on_the_cross_section": "An attractive centre often captures much faster through its hydrogen-like states.", "direct_multiphonon_cross_section_at_300_K_cm²": {"DD-r²SCAN": 3.8e-23, "HISS": 4.6e-22, "r²SCAN": 3.4e-20}, "its_range_among_the_hybrids_in_decades": 1.1, "in_HSE06": {"coupling_eV_per_u½Å": 0.025, "coupling_taken_at": "S_N–v_Al(-1)", "Sommerfeld_factor_at_300_K": 32.0}}, "agreement_between_methods": {"the_level_lies": {"in the gap's lower half": "HSE06, DD-r²SCAN, HISS and r²SCAN"}, "the_lower_barrier_on_the_curves_is": {"the hole's": "DD-r²SCAN and HISS", "neither, within 0.05 eV or both too high": "r²SCAN"}, "the_electron's_capture_is": {"inverted": "HSE06, DD-r²SCAN, HISS and r²SCAN"}, "the_hole's_capture_is": {"inverted": "HSE06, DD-r²SCAN, HISS and r²SCAN"}, "range_of_λ_among_the_hybrids_as_percent_of_its_mean": 14}, "atoms_in_HSE06": {"orbital_that_takes_the_carrier": "By Löwdin's projections at x = 0.5 and one k-point, which can make like atoms differ, it has 71% on N2 (mostly p), and 2% on the half of the atoms that is furthest from the defect.", "bonds_and_near_distances_that_change_most_Å_from_-1_to_-2": ["N3–Al7 2.511 → 2.352", "Al4–N2 1.889 → 1.798", "Al5–N2 1.872 → 1.784", "N2–Al6 1.872 → 1.787", "N3–N1 3.581 → 3.664", "N3–S1 3.111 → 3.178", "Al7–N5 2.008 → 2.064", "Al4–N4 1.869 → 1.912", "N3–N2 3.629 → 3.661"], "shortest_distances_between_a_vacancy's_neighbours_Å": ["N–S 3.00 → 3.01 (3.11 in the perfect crystal)", "N–S 3.00 → 3.02 (3.11 in the perfect crystal)", "N–S 3.11 → 3.18 (3.07 in the perfect crystal)", "N–N 3.51 → 3.51 (3.11 in the perfect crystal)", "N–N 3.58 → 3.66 (3.07 in the perfect crystal)", "N–N 3.63 → 3.66 (3.07 in the perfect crystal)"], "columns": "atom | place at x = 0, in Å from the defect's middle | move to x = 1, in Å | moments at x = 0 and 1, in μB | Bader charges likewise", "nearest_atoms": ["S1 | -0.60 0.37 -0.24 | -0.04 -0.02 0.02 | 0.04 0.00 | -1.61 -1.64", "N1 | 0.61 -2.37 -0.42 | -0.01 -0.03 0.00 | 0.01 0.00 | -2.40 -2.41", "N2 | 2.38 0.67 -0.46 | -0.02 -0.02 0.04 | 0.71 0.00 | -1.76 -2.41", "Al1 | -0.94 2.48 0.32 | 0.01 -0.01 -0.01 | 0.00 0.00 | 2.46 2.45", "Al2 | -2.60 -0.47 0.31 | -0.01 0.00 0.00 | 0.01 0.00 | 2.46 2.45", "Al3 | -0.92 0.51 -2.45 | 0.01 -0.01 0.02 | 0.00 0.00 | 2.46 2.46", "N3 | 0.60 -0.36 2.54 | -0.01 -0.01 0.09 | 0.00 0.00 | -2.42 -2.44", "N4 | 0.64 -0.41 -2.93 | 0.01 0.01 0.01 | 0.00 0.00 | -2.48 -2.48", "Al4 | 2.15 0.51 -2.33 | 0.02 0.01 0.12 | 0.03 0.00 | 2.48 2.48", "Al5 | 3.73 -0.41 0.27 | -0.04 0.06 -0.04 | 0.03 0.00 | 2.48 2.48", "Al6 | 2.14 2.37 0.27 | 0.03 -0.07 -0.04 | 0.03 0.00 | 2.48 2.48", "Al7 | 0.60 -0.37 5.05 | 0.00 0.00 -0.07 | 0.00 0.00 | 2.49 2.49", "N5 | 0.60 -0.38 7.06 | 0.00 0.00 -0.02 | 0.00 0.00 | -2.47 -2.47"]}, "curves_in_HSE06": {"columns": "x | Q in u½Å | the cell's energy in eV above its own minimum, of S_N–v_Al(-1) | of S_N–v_Al(-2). Brackets mark a point that the curve leaves out, as one charge's electrons are changing their state there or before it, and a dash one that wasn't obtained.", "points": ["-2.25 | -2.78 | 2.588 | 5.659", "-1.63 | -2.01 | 1.390 | 3.841", "-1.05 | -1.30 | 0.592 | 2.420", "-0.50 | -0.62 | 0.136 | 1.337", "0.00 | 0.00 | 0.000 | 0.614", "0.25 | 0.31 | 0.035 | 0.351", "0.50 | 0.62 | 0.142 | 0.158", "0.75 | 0.93 | 0.319 | 0.040", "1.00 | 1.24 | (0.535) | 0.000", "1.47 | 1.82 | (0.815) | 0.148", "1.94 | 2.40 | – | 0.612", "2.40 | 2.97 | – | 1.413", "2.88 | 3.56 | – | 2.616"]}, "host_crystal": {"primitive_cell_Å": ["3.1071 0.0000 0.0000", "-1.5536 2.6908 0.0000", "0.0000 0.0000 4.9789"], "supercell_matrix": [[-4, 0, 0], [1, -2, 2], [2, 5, 0]], "nearest_image_Å": 12.4, "means_over_directions_in_r²SCAN": {"optical_permittivity": 4.24, "static_permittivity": 8.23, "mean_longitudinal_optical_phonon_meV": 113}, "masses_of_one_band_and_valley_in_HSE06": {"electron": {"density_of_states": 0.3, "harmonic_mean": 0.3}, "hole": {"density_of_states": 1.6, "harmonic_mean": 0.64}}}, "notes_on_the_results": {"notes_with_values_in_HSE06_unless_they_name_another_method": ["In HSE06 the range of the hole's barrier includes an extension from a point at which two orbitals seem to mix, which tends to be too high.", "In HSE06 the carrier changes its orbital on the defect between the minima. The curves keep to one orbital, so barriers beyond that change are less sure."]}, "run_times": ["HSE06 relaxation and search for lower electronic states in our DFT code, 3 runs (159 atoms): 15 to 24 s each on one H100.", "HSE06 in our DFT code: both charges' relaxations, the points of both curves, and the searches for lower electronic states (159 atoms): 100 s on one H100.", "HSE06 relaxation of the perfect supercell, and band edges in the primitive cell, in our DFT code (160 atoms): 16 s on one H200.", "HSE06 electron–phonon couplings with the band edges in our DFT code (159 atoms): 101 s on one H100.", "DD-r²SCAN in our DFT code: both charges' relaxations, the points of both curves, and the searches for lower electronic states (159 atoms): 128 s on one H100.", "DD-r²SCAN relaxation of the perfect supercell, and band edges in the primitive cell, in our DFT code (160 atoms): 17 s on one H200.", "HISS in our DFT code: both charges' relaxations, the points of both curves, and the searches for lower electronic states (159 atoms): 163 s on one H100.", "HISS relaxation of the perfect supercell, and band edges in the primitive cell, in our DFT code (160 atoms): 34 s on one H200.", "r²SCAN in our DFT code: both charges' relaxations, the points of both curves, and the searches for lower electronic states (159 atoms): 466 s on 32 vCPUs (Intel Xeon 6975P-C).", "r²SCAN relaxation of the perfect supercell, and band edges in the primitive cell, in our DFT code (160 atoms): 12 s on one H200."]}